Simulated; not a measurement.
{"formula": "K2TlCuCl4", "space_group": "Cmcm", "property": "electric field gradients and quadrupole couplings", "method": {"name": "r²SCAN+rVV10", "program": "dft", "known_error": "In our tests on 74 crystals, 83 quadrupole couplings of various elements lay typically 10% from the measured ones, and within 25% four times in five, though small ones can be far off."}, "notes": ["The gradients are for atoms at rest. Vzz is the tensor's principal value of largest size. A coupling is the size of eQVzz/h, for the isotope's tabulated quadrupole moment Q (Stone, IAEA, INDC(NDS)-0833, 2021). A site's number counts its element's sites in the structure's order.", "Spin–orbit coupling is left out, which can move the gradients at and beside Tl. In our tests it moved some heavy elements' by next to nothing, and Bi's in Bi₂Se₃ by over half.", "We haven't compared a gradient at Tl with measurement, so the known error doesn't cover it.", "The remaining notes are on the crystal's structure and ground state.", "r²SCAN binds monovalent Cu in halides too weakly against divalent Cu and the metal, by 0.3 to 0.5 eV for each Cu atom in our tests against measurement. So it makes the real CuCl, CuBr and CuI unstable, and halides with less Cu too stable.", "r²SCAN+rVV10 puts Cu's and Ag's filled d levels too high, so such a compound's gap is typically 1 to 2 eV too narrow, and can close.", "With spin–orbit coupling a gap in r²SCAN+rVV10 is usually too narrow, so it needn't be nearer the real one than the gap without."], "caution": "Some of these results are doubtful; see the notes after them.", "values": {"sites": {"K": {"Vzz_1e21_V_per_m2": 1.15, "asymmetry": 0.86, "isotope": "39K", "quadrupole_coupling_size_MHz": 1.67, "highest_NQR_line_MHz": 0.934}, "Tl": {"Vzz_1e21_V_per_m2": 2.47, "asymmetry": 0.37}, "Cu": {"Vzz_1e21_V_per_m2": -0.88, "asymmetry": 0.22, "Vzz_axis": "along c", "isotope": "63Cu", "quadrupole_coupling_size_MHz": 4.7, "highest_NQR_line_MHz": 2.37}, "Cl1": {"Vzz_1e21_V_per_m2": 1.4, "asymmetry": 0.92, "isotope": "35Cl", "quadrupole_coupling_size_MHz": 2.76, "highest_NQR_line_MHz": 1.56}, "Cl2": {"Vzz_1e21_V_per_m2": 9.51, "asymmetry": 0.61, "isotope": "35Cl", "quadrupole_coupling_size_MHz": 18.8, "highest_NQR_line_MHz": 9.96}, "Cl3": {"Vzz_1e21_V_per_m2": 4.83, "asymmetry": 0.33, "isotope": "35Cl", "quadrupole_coupling_size_MHz": 9.54, "highest_NQR_line_MHz": 4.85}}}, "structure": {"cell": {"a": 4.153, "b": 14.016, "c": 15.24}, "sites": [["K", "8f", 0, 0.3628, 0.0549], ["Tl", "4c", 0, 0.1014, 0.25], ["Cu", "4c", 0, 0.8269, 0.25], ["Cl", "4a", 0, 0, 0], ["Cl", "4c", 0, 0.4103, 0.25], ["Cl", "8f", 0, 0.2786, 0.6317]], "relaxed_in": "r²SCAN+rVV10", "starting_structure": "a calculated one from the Alexandria database"}, "ground_state": {"method": "r²SCAN+rVV10", "program": "dft", "energy_above_hull_meV_per_atom": 48, "magnetic_order": "none"}, "notes_on_the_results": {"notes": ["By Löwdin's projections, Cu's d orbitals hold 9.90 electrons, and dxy + dx²−y² − (dxz + dyz)/2 − dz² is −0.01, with z along the axis of Vzz. These counts move charge from anions to cations, so they compare only between sites with like neighbours, and to about 0.03 electron. A positive imbalance makes Vzz more positive, but uneven p orbitals, which aren't counted, often outweigh it.", "Where the asymmetry is near 1, Vzz's sign and axis say little."]}, "run_times": {"this_property": ["r²SCAN+rVV10 single point with electric field gradients (16 atoms, 96 k-points): 17 s on 16 vCPUs (Intel Xeon).", "r²SCAN+rVV10 single point (16 atoms, 96 k-points): 27 s on 16 vCPUs (Intel Xeon).", "Together these used 12 vCPU-minutes."]}}